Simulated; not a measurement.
{"formula": "Sr6CaMn4O13", "space_group": "P2_1", "property": "effective masses", "method": {"name": "r²SCAN+U without spin–orbit coupling or phonons, as the bare bands' conductivity masses, averaged over each edge's carriers at 300 K", "program": "The DFT code and BoltzTraP2 26.3.1"}, "notes": ["A carrier's mass is the harmonic mean over directions.", "The distance to the next band is the least at one k-point, among the states within 0.1 eV of the edge.", "The moments are held in their order, which a real crystal may have lost at 300 K. Another order, even of nearly the same energy, can halve or double a heavy mass.", "Values are capped at 50 mₑ. A heavier mass is only rough, and the interpolation's noise can make it far too light.", "These masses can depend strongly on the U, and with the same U two codes differed by a quarter in one of our tests. Real carriers in such a crystal may hop as small polarons, which are left out.", "Coordinates of k are in the reciprocal axes of the conventional cell.", "The remaining notes are on the crystal's structure and ground state.", "In our tests on oxides, the gap in r²SCAN with a U missed measured ones by 0.5 eV on average, and was about as often too wide as too narrow.", "r²SCAN+U can choose the wrong magnetic order, or give one to a crystal that really has none."], "caution": "Some of these results are doubtful; see the notes after them.", "values": {"electron_mass_mₑ": 18, "electron_masses_by_direction_mₑ": {"at 14° from c": 7.6, "at 14° from the normal to the bc plane": 44, "along b": "over 50"}, "electron_density_of_states_mass_mₑ": 10, "effective_density_of_conduction_states_at_300_K_per_cm3": 8.4e+20, "conduction_bottom_at": "zone-boundary point k = (0.5, 0, 0)", "distance_to_the_next_conduction_band_of_its_spin_eV": 0.06, "hole_mass_mₑ": 35, "hole_masses_by_direction_mₑ": {"at 2° from c": 13, "along b": "over 50", "at 2° from the normal to the bc plane": "over 50"}, "hole_density_of_states_mass_mₑ": 13, "effective_density_of_valence_states_at_300_K_per_cm3": 1.2e+21, "valence_top_at": "zone-boundary point k = (0.5, 0.5, 0)", "distance_to_the_next_valence_band_of_its_spin_eV": 0.06}, "structure": {"cell": {"a": 6.817, "b": 9.744, "c": 9.989, "beta": 93.94}, "sites": [["Sr", "2a", 0.002, 0, 0.2502], ["Sr", "2a", 0.1619, 0.8598, 0.551], ["Sr", "2a", 0.1642, 0.6413, 0.054], ["Sr", "2a", 0.3339, 0.988, 0.9127], ["Sr", "2a", 0.3369, 0.514, 0.4147], ["Sr", "2a", 0.4925, 0.6758, 0.786], ["Ca", "2a", 0.4946, 0.8207, 0.2912], ["Mn", "2a", 0.0738, 0.1683, 0.676], ["Mn", "2a", 0.078, 0.3346, 0.1726], ["Mn", "2a", 0.272, 0.3209, 0.9654], ["Mn", "2a", 0.2725, 0.1759, 0.4722], ["O", "2a", -0.0006, 0.0013, 0.7512], ["O", "2a", 0.0063, 0.1079, 0.4786], ["O", "2a", 0.0077, 0.3928, 0.9759], ["O", "2a", 0.1599, 0.7532, 0.795], ["O", "2a", 0.1694, 0.7483, 0.2952], ["O", "2a", 0.1758, 0.1713, 0.082], ["O", "2a", 0.1779, 0.3291, 0.585], ["O", "2a", 0.3416, 0.4087, 0.1638], ["O", "2a", 0.3408, 0.0967, 0.6698], ["O", "2a", 0.3525, 0.0229, 0.376], ["O", "2a", 0.3501, 0.4653, 0.8611], ["O", "2a", 0.4941, 0.7271, 0.0561], ["O", "2a", 0.4918, 0.769, 0.5452]], "relaxed_in": "r²SCAN+U (U = 1.7 eV on Mn)", "starting_structure": "a calculated one from the Materials Project"}, "ground_state": {"method": "r²SCAN+U", "program": "dft", "energy_above_hull_meV_per_atom": 24, "magnetic_order": "antiferromagnetic"}, "notes_on_the_results": {"notes": ["The conduction band comes within 0.02 eV of its bottom at the zone-boundary point k = (0.5, 0.5, 0) too.", "Electrons, whose edge lies at the zone-boundary point k = (0.5, 0, 0): 7.64 mₑ at 14° from c, 43.5 at 14° from the normal to the bc plane and 93 along b, with a harmonic mean of 18.2. Their band comes within 0.02 eV of that edge at the zone-boundary point k = (0.5, 0.5, 0), where the gap counts as direct. Their density-of-states mass, with all bands and valleys, is 10.4 mₑ. At the edge's own wavevector, the next band of its spin lies 0.19 eV higher. Among the states within 0.1 eV of the edge, that vertical distance falls to about 0.06 eV.", "Holes, whose edge lies at the zone-boundary point k = (0.5, 0.5, 0): 13.2 mₑ at 2° from c, 190 along b and 270 at 2° from the normal to the bc plane, with a harmonic mean of 35.5. Their density-of-states mass, with all bands and valleys, is 13.0 mₑ. At the edge's own wavevector, the next band of its spin lies 0.09 eV lower. Among the states within 0.1 eV of the edge, that vertical distance falls to about 0.06 eV."], "on_the_method": {"known_error": "We have no test on magnets or on bands as narrow as its electrons' and holes', whose masses depend strongly on the functional and the U, and whose real carriers often hop as small polarons."}}, "run_times": {"this_property": ["r²SCAN+U single point with band energies, 6 runs (48 atoms, 60 k-points, spin-polarised): from 2.6 min (bands at 46 k-points) to 6.5 min (bands at 160 k-points) on 16 vCPUs (AMD EPYC), summing to 33 min.", "BoltzTraP2, band interpolation and Boltzmann transport (48 atoms, 16 bands, 194 irreducible k-points): 6 s on 4 vCPUs (AMD EPYC).", "Together these used 8.8 vCPU-hours."]}}